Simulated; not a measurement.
{"formula": "Ti2AlC", "space_group": "P6_3/mmc", "property": "relaxed structure and ground state", "method": {"name": "RPBE", "program": "dft", "in_general": "The crystal is relaxed with density functional theory in a plane-wave PAW code, using RPBE, a GGA functional, with spin. DFT starts from a learned potential's guess (PET-MAD or PET-OMat) where that lies near the starting structure, and from the starting structure too where the guess goes far. A few collinear magnetic orders are tried wherever a moment survives, and the relaxation keeps the starting symmetry unless such an order lowers it. All this is at 0 K, for perfectly ordered crystals, without zero-point energy, spin–orbit coupling, a Hubbard U or long-range dispersion forces."}, "values": {"volume_Å3_per_atom": 14.27, "density_g_per_cm3": 3.92, "formation_energy_eV_per_atom": -0.689, "band_gap_eV": 0.0, "magnetic_order": "none"}, "structure": {"cell": {"a": 3.086, "c": 13.845}, "sites": [["Ti", "4f", "1/3", "2/3", 0.583], ["Al", "2c", "1/3", "2/3", 0.25], ["C", "2a", 0, 0, 0]], "relaxed_in": "RPBE", "starting_structure": "a calculated one from the Materials Project", "before_relaxation": {"space_group": "P6_3/mmc", "cell": {"a": 3.057, "c": 13.686}, "sites": [["Ti", "4f", "1/3", "2/3", 0.584], ["Al", "2c", "1/3", "2/3", 0.25], ["C", "2a", 0, 0, 0]]}}, "notes_on_the_results": {"notes": ["Relaxed Ti₂AlC: space group P6_3/mmc, 8 atoms in the primitive cell, 14.27 Å³ per atom, 3.92 g/cm³", "Neighbours: Ti has 3 C at 2.12 Å, 9 Ti (3 at 2.91 and 6 at 3.09 Å) and 3 Al at 2.92 Å. Al has 6 Ti at 2.92 Å and 6 Al at 3.09 Å [anticuboctahedron]. C has 6 Ti at 2.12 Å [CTi₆ octahedron, angles 87 to 93°].", "Formation energy: −0.689 eV per atom, from hcp Ti (space group P6_3/mmc), fcc Al (space group Fm-3m) and graphite (space group P6_3/mmc).", "Magnetism: no moments. No lower state came from starting with parallel spins.", "Band gap (RPBE): none, so it is a metal. The density of states at the Fermi level, averaged over about 0.1 eV, is 0.34 per eV per atom."]}, "run_times": {"this_calculation": ["RPBE single point, 5 runs (8 atoms): from 3 s (432 k-points, light settings) to 10 s (432 k-points, spin-polarised, light settings) on 4 vCPUs, summing to 30 s.", "RPBE relaxation (8 atoms, 432 k-points, 6 steps): 17 s on 4 vCPUs (Intel Xeon).", "RPBE single point with band energies (8 atoms, 507 k-points, bands at 164 k-points): 6 s on 4 vCPUs (Intel Xeon).", "Together these used 3.5 vCPU-minutes."]}}